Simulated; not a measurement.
{"material": "amorphous As₂₉Ge₂₇Te₄₄", "family": "selector and phase-change alloys", "design": {"base": "Te", "second": "As", "second_percent": 29, "third": "Ge", "third_percent": 27, "fourth": null, "fourth_percent": 0}, "nominal_atomic_percent": {"As": 29.0, "Ge": 27.0, "Te": 44.0}, "method": "One cell of this glass, which learned potentials quenched from the melt and DFT then relaxed. One cell's values scatter about the glass's. The melts were cooled under a load, which was chosen to bring six trial glasses near their measured densities. So fast a quench leaves more disorder than a real glass has, and the composition may really crystallise or unmix. VASP then calculated the cells in r²SCAN+rVV10 at one k-point, without spin. A cell counts as relaxed if no force is over 0.15 eV/Å. A learned potential proposes how the ions follow a strain or a field, and directions in which it slides are pinned. That can leave one cell's modulus a fifth too high. The moduli are Voigt's averages, an upper bound. Neighbours are counted within 0.4 Å of the sum of their covalent radii but not across four-membered rings, and their means are over the atoms. The mean bond length averages each kind of bond's median. The formation energy is from the elements' crystals and molecules, whose runs had their own cutoff and k-meshes, with no correction. The electrons' responses are plain r²SCAN's. The spectrum is of independent electrons on a finer mesh, with the empty bands raised by HSE06's shift. Tauc's line is fitted where α is 100,000 to 400,000 per cm. The index is at 1550 nm, from that spectrum alone. The index leaves out the defects' absorption, below the Tauc gap or under 0.25 eV in r²SCAN. A nearly gapless cell's index can be a fifth from the others'.", "check_against_measurements": {"summary": "Against measurements on chalcogenide films and glasses, this method's mean error, and its root-mean-square error in a change, were: density 3% low and 4% (32 cases, and 1 with no value); Young's modulus 14% low and 20% (32 cases); index 7% high and 11% (18 cases); dielectric constant κ 4% high and 24% (8 cases, and 2 with no value); Tauc gap 22% low and 29% (27 cases). Over amorphous materials of all sorts, they were 1% high and 2% for 50 bond lengths, and 1% high and 13% for 53 coordination numbers. Between like materials the Tauc gap did no better than predicting no change. There were too few cases to judge dielectric constant κ. No formation energy or thermal conductivity was compared.", "properties": {"density": {"bar": "met", "least_change_taken_as_resolved": "10%"}, "Young's modulus": {"bar": "missed, with an error in a change of 20%, against a bar of 13% and 44% for predicting no change", "least_change_taken_as_resolved": "22%"}, "refractive index": {"bar": "missed, with an error in a change of 11%, against a bar of 3.5% and 22% for predicting no change", "least_change_taken_as_resolved": "13%"}, "mean bond length": {"bar": "missed, with an error in a change of 2.7% among films, against a bar of 2% and 22% for predicting no change", "least_change_taken_as_resolved": "4%"}, "mean coordination number": {"bar": "missed, with an error in a change of 13% (15% among films), against a bar of 10% and 69% for predicting no change", "least_change_taken_as_resolved": "17%"}}, "failed": {"Tauc gap, between like materials": "an error in a change of 29%, against a bar of 9% and 24% for predicting no change"}}, "atoms_in_the_cell": {"As": 28, "Ge": 26, "Te": 43}, "density_g_per_cm3": 5.148, "youngs_modulus_gpa": 23.598, "mean_coordination": 2.866, "mean_bond_length_angstrom": 2.598, "formation_energy_ev_per_atom": 0.073, "static_dielectric_constant": 23.098, "refractive_index": 4.245, "tauc_gap_ev": 0.596, "bulk_modulus_gpa": 16.954, "shear_modulus_gpa": 9.305, "electronic_dielectric_constant": 13.869, "hse06_gap_between_levels_at_gamma_ev": 0.754, "failures": [], "structure_from_the_learned_potential": {"cubic_cell_side_angstrom": 14.448, "positions_angstrom": {"As": [[8.555, 11.047, 9.431], [1.819, 5.395, 7.055], [9.275, 0.162, 12.973], [10.419, 14.103, 9.154], [1.029, 12.805, 10.151], [10.461, 13.394, 1.458], [9.494, 7.988, 1.991], [13.379, 0.023, 2.626], [9.097, 10.329, 2.69], [9.516, 11.357, 0.444], [10.626, 11.778, 8.235], [2.609, 10.411, 1.829], [14.022, 11.027, 11.116], [11.914, 8.961, 4.372], [5.316, 8.502, 1.232], [12.256, 12.27, 2.802], [10.997, 3.388, 13.059], [11.987, 8.138, 2.01], [9.102, 8.209, 14.017], [3.042, 9.384, 9.505], [12.682, 7.297, 6.013], [9.491, 11.757, 6.024], [2.585, 11.621, 8.597], [8.02, 13.535, 9.384], [7.115, 11.827, 0.213], [4.631, 12.662, 9.601], [7.836, 6.114, 13.529], [11.501, 0.689, 0.04]], "Ge": [[7.448, 8.125, 7.428], [2.638, 12.772, 2.574], [10.426, 6.73, 6.753], [6.337, 1.023, 4.377], [7.518, 4.773, 6.01], [0.09, 0.098, 4.761], [7.962, 13.528, 6.921], [6.18, 1.78, 12.021], [11.058, 5.485, 11.649], [3.124, 13.234, 11.43], [14.135, 6.289, 13.313], [4.49, 0.283, 8.297], [5.279, 4.199, 0.333], [3.107, 1.674, 2.955], [6.947, 9.408, 13.995], [1.154, 7.819, 0.16], [2.465, 3.086, 6.422], [11.048, 13.224, 4.792], [12.151, 5.688, 2.364], [0.229, 5.097, 11.096], [2.976, 2.787, 10.83], [10.72, 13.313, 11.481], [3.939, 9.547, 11.802], [3.914, 6.336, 5.734], [9.141, 4.23, 0.083], [1.715, 9.163, 3.782]], "Te": [[5.131, 4.377, 12.152], [8.585, 5.803, 11.013], [10.16, 10.819, 11.643], [12.573, 5.296, 9.549], [0.455, 2.713, 11.932], [5.889, 2.235, 9.178], [9.74, 8.325, 8.688], [11.992, 7.619, 12.87], [3.383, 9.047, 5.774], [14.048, 10.432, 4.754], [1.989, 1.14, 8.123], [12.673, 14.367, 6.523], [0.65, 8.716, 10.346], [9.918, 4.364, 2.55], [9.185, 2.28, 11.378], [8.429, 7.329, 5.102], [12.99, 5.052, 4.762], [6.246, 6.109, 1.91], [7.234, 2.398, 0.575], [1.041, 14.28, 1.129], [4.884, 14.004, 2.123], [13.515, 4.348, 0.533], [2.919, 3.481, 0.998], [1.413, 6.855, 2.598], [6.954, 13.067, 12.367], [3.555, 0.92, 12.804], [8.574, 1.512, 6.184], [3.711, 11.612, 13.346], [6.503, 9.918, 3.162], [0.379, 10.293, 0.444], [3.342, 7.41, 13.207], [5.432, 13.513, 6.055], [9.753, 4.368, 7.521], [6.445, 9.061, 11.449], [9.398, 0.396, 3.529], [13.044, 10.293, 8.789], [2.411, 5.661, 9.609], [2.062, 12.896, 5.124], [5.824, 6.078, 7.854], [0.738, 2.612, 4.481], [6.278, 10.347, 7.459], [12.933, 13.847, 12.745], [4.669, 3.077, 4.933]]}}, "structure_relaxed_by_dft": {"cubic_cell_side_angstrom": 14.511, "positions_angstrom": {"As": [[8.696, 10.909, 9.508], [1.779, 5.463, 7.201], [9.367, 0.11, 13.164], [10.511, 14.061, 9.341], [1.051, 12.787, 9.98], [10.293, 13.697, 1.561], [9.512, 8.09, 1.934], [13.321, 0.204, 2.641], [9.063, 10.438, 2.598], [9.438, 11.646, 0.426], [10.71, 11.76, 8.304], [2.663, 10.498, 1.822], [14.03, 11.047, 10.878], [11.977, 9.231, 4.273], [5.263, 8.595, 1.177], [12.126, 12.55, 2.798], [11.033, 3.393, 13.201], [12.026, 8.317, 1.96], [9.094, 8.255, 14.003], [3.079, 9.298, 9.485], [12.747, 7.64, 5.98], [9.603, 11.795, 6.075], [2.638, 11.558, 8.529], [8.119, 13.433, 9.483], [7.0, 11.986, 0.134], [4.638, 12.623, 9.629], [7.822, 6.125, 13.608], [11.591, 0.565, 14.482]], "Ge": [[7.442, 8.056, 7.474], [2.617, 12.886, 2.6], [10.498, 6.901, 6.61], [6.332, 0.88, 4.331], [7.686, 4.925, 5.553], [0.013, 0.165, 4.776], [8.021, 13.479, 7.04], [6.235, 1.587, 12.214], [11.078, 5.44, 11.731], [3.051, 13.202, 11.402], [14.21, 6.322, 13.371], [4.583, 0.193, 8.334], [5.315, 4.22, 0.415], [3.049, 1.775, 3.104], [6.946, 9.508, 14.057], [1.163, 7.911, 0.114], [2.443, 3.156, 6.501], [11.071, 13.409, 4.905], [12.262, 5.866, 2.4], [0.2, 5.042, 11.198], [2.985, 2.743, 11.076], [10.79, 13.221, 11.682], [3.934, 9.485, 11.796], [3.809, 6.336, 5.729], [9.216, 4.322, 0.173], [1.789, 9.19, 3.753]], "Te": [[5.15, 4.319, 12.281], [8.603, 5.754, 11.099], [10.215, 10.702, 11.661], [12.608, 5.154, 9.629], [0.503, 2.689, 12.15], [6.018, 2.05, 9.361], [9.786, 8.186, 8.771], [12.035, 7.597, 12.909], [3.56, 9.067, 5.677], [14.195, 10.589, 4.582], [2.116, 1.117, 8.135], [12.781, 14.364, 6.646], [0.64, 8.686, 10.215], [10.049, 4.5, 2.662], [9.246, 2.244, 11.54], [8.471, 7.628, 5.064], [13.332, 5.456, 4.769], [6.266, 6.235, 1.93], [7.313, 2.491, 0.762], [0.919, 14.321, 1.157], [4.886, 14.272, 2.18], [13.558, 4.411, 0.586], [2.935, 3.502, 1.037], [1.578, 6.904, 2.503], [6.961, 13.069, 12.261], [3.52, 0.749, 12.914], [8.686, 1.451, 6.579], [3.566, 11.55, 13.314], [6.492, 10.08, 3.084], [0.365, 10.365, 0.538], [3.357, 7.389, 13.274], [5.523, 13.435, 6.059], [9.943, 4.43, 7.023], [6.464, 9.111, 11.503], [9.445, 0.721, 3.92], [13.031, 10.273, 8.583], [2.392, 5.663, 9.73], [2.13, 13.2, 5.142], [5.896, 5.894, 7.598], [0.613, 2.699, 4.625], [6.182, 10.215, 7.624], [13.028, 13.442, 13.004], [4.679, 3.033, 4.979]]}}, "run_times": ["melt and quench on a learned NEP in LAMMPS, and an anneal on PET-MAD-S 1.6, 6 runs (97 to 103 atoms): 1,050 to 1,149 s each on 4 vCPUs (AMD EPYC).", "r²SCAN+rVV10 relaxation in VASP, 6 runs (97 to 103 atoms): 511 to 1,363 s each on 16 vCPUs (AMD EPYC).", "r²SCAN response to a field in VASP, 4 runs (97 to 103 atoms): 2,114 to 4,054 s each on 16 vCPUs (AMD EPYC).", "r²SCAN+rVV10 force constants in VASP, 4 runs (97 to 103 atoms): 483 to 816 s each on 16 vCPUs (AMD EPYC, Intel Xeon).", "r²SCAN+rVV10 elastic constants in VASP, 6 runs (97 to 103 atoms): 776 to 1,310 s each on 16 vCPUs (AMD EPYC, Intel Xeon).", "HSE06 levels in VASP, 4 runs (97 to 103 atoms): 196 to 278 s each on 16 vCPUs (AMD EPYC).", "r²SCAN optical spectrum in VASP, 4 runs (97 to 103 atoms): 390 to 652 s each on 16 vCPUs (AMD EPYC, Intel Xeon)."]}